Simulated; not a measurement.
{"formula": "K2WO4", "space_group": "C2/m", "property": "refractive index and optical absorption", "method": {"name": "r²SCAN by independent particles, moved to HSE06's gap, without excitons, local fields, phonons or spin–orbit coupling", "program": "dft", "known_error": "In our tests on 54 crystals with direct gaps over 1.2 eV, it missed the refractive index measured below the gap by 3% on average, while Abbe numbers were about a quarter too high, and absorption near the edge was often only half the measured."}, "notes": ["If p, d or f levels of W form a band edge, spin–orbit coupling mixes them, which can brighten a weak or forbidden transition, though not one that parity forbids, and can shrink the spread between polarisations.", "The onsets share the error of HSE06's gap. In our tests on 35 oxides of early transition metals to which it gave over 4 eV, HSE06's gap was always wider than the measured one, mostly an edge of absorption, by 1.0 eV on average.", "The remaining notes are on the crystal's structure and ground state.", "In a wide-gap oxide of Ti, V, Nb, Ta, Mo or W, the gap in r²SCAN is typically 0 to 15% below the measured edge of absorption, by our tests."], "structure": {"cell": {"a": 12.377, "b": 6.088, "c": 7.536, "beta": 115.78}, "sites": [["K", "4i", 0.0084, 0, 0.2337], ["K", "4i", 0.3448, 0, 0.2528], ["W", "4i", 0.3244, 0, 0.774], ["O", "4i", 0.1674, 0, 0.6158], ["O", "4i", 0.4125, 0, 0.6394], ["O", "8j", 0.1424, 0.2615, 0.0749]], "relaxed_in": "r²SCAN", "starting_structure": "a measured one from the Crystallography Open Database"}, "values": {"refractive_index_at_long_wavelengths": 1.71, "electronic_permittivity": 2.91, "refractive_index_at_589_nm": 1.73, "refractive_index_at_589_nm_by_polarisation": {"nearly perpendicular to the ab plane": 1.72, "along b": 1.73, "at 10° from a": 1.74}, "birefringence_at_long_wavelengths": 0.012, "birefringence_at_589_nm": 0.013, "abbe_number": 42, "onset_of_direct_absorption_at_1_per_μm_eV": 6.68, "onset_above_band_gap_eV": 0.48, "onset_of_direct_absorption_at_10_per_μm_eV": 6.81, "direct_absorption_at_589_nm_per_μm": 0, "efficiency_of_an_ideal_solar_cell_0.5_μm_thick_by_direct_absorption_percent": 0.0}, "ground_state": {"method": "r²SCAN", "program": "dft", "energy_above_hull_meV_per_atom": 0, "magnetic_order": "none"}, "notes_on_the_results": {"notes": ["Every transition is moved up by 0.97 eV, which makes the least direct gap 6.40 eV, as in HSE06. The band gap in HSE06 is 6.20 eV, and without phonons nothing is absorbed between the two.", "The transition across r²SCAN's least direct gap, at Γ, is forbidden or nearly so: its Kane energy 2|p|²/m is under 0.01 eV. The first transition at that point whose mean Kane energy is 1 eV or more lies 0.54 eV higher.", "Some polarisation reaches 1 per μm at 6.59 eV, and at 6.78 eV all of them do, a spread of 0.20 eV. The first polarisation lies along b and the last at 5° from a, 90° apart.", "Up to 13 eV, the mean ε₂, smoothed, has peaks of 6.1 at 7.1 eV, 2.5 at 9.0 eV, 4.9 at 9.9 eV and 4.2 at 10.9 eV."]}, "run_times": {"this_property": ["HSE06 single point with band energies (14 atoms, 3×3×3 k-mesh, bands at 7 k-points): 19 s on 16 vCPUs (AMD EPYC).", "r²SCAN single point with independent-particle optics, 2 runs (14 atoms, 72 k-points): 19 s (1 k-point for the optics, 41 empty bands) and 4.7 min (61 empty bands) on 4 vCPUs (AMD EPYC).", "Together these used 25 vCPU-minutes."]}}